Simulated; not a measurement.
{"formula": "Nb3Zn3C", "space_group": "Fd-3m", "property": "relaxed structure and formation energy", "method": {"name": "r²SCAN", "program": "dft", "known_error": "On alloys and other crystals with few anions or none in our tests, it missed measured formation enthalpies by 0.05 eV per atom and volumes by 1.5% on average. Its competing phases and elements may have used any of our builds. Put on one zero, their energies agreed within 0.13 meV per atom in nine of ten, but about one magnetic run in fifty ended in another state."}, "notes": ["A learned potential took the relaxation's first steps, and DFT finished it. No distortion of lower symmetry was looked for, except any that an order of spins or orbitals brings, so the crystal may be unstable against one.", "The hull is built from a list of measured and predicted phases of these elements, in the same method. Most of those were relaxed by a learned potential and then loosely by DFT, which in a few left the potential's cell as it was.", "In our tests the cohesive energies of 22 transition metals missed by 0.4 eV per atom on average, and a compound carries its elements' errors in proportion.", "The states at the Fermi level are averaged over about 0.1 eV.", "A label such as Zn1 counts that element's sites, in the structure's order.", "The formation energy is relative to bcc Nb, hcp Zn and graphite.", "Our list of phases has no other structure of this formula, so none was compared."], "structure": {"origin_choice": 2, "cell": {"a": 11.72}, "sites": [["Nb", "48f", 0.4445, 0.125, 0.125], ["Zn", "16c", 0, 0, 0], ["Zn", "32e", 0.2067, 0.2067, 0.2067], ["C", "16d", 0.5, 0.5, 0.5]], "relaxed_in": "r²SCAN", "before_relaxation": {"source": "a calculated one from the Alexandria database", "space_group": "Fd-3m", "origin_choice": 2, "cell": {"a": 11.815}, "sites": [["Nb", "48f", 0.4443, 0.125, 0.125], ["Zn", "16c", 0, 0, 0], ["Zn", "32e", 0.2076, 0.2076, 0.2076], ["C", "16d", 0.5, 0.5, 0.5]]}}, "values": {"formation_energy_eV_per_atom": -0.413, "energy_above_hull_meV_per_atom": 0, "cohesive_energy_eV_per_atom": 4.89, "band_gap_eV": 0.0, "states_at_fermi_level_per_eV_per_atom": 0.33, "unenhanced_sommerfeld_coefficient_mJ_per_K2_per_mol_of_atoms": 0.79, "density_g_per_cm3": 8.04, "volume_Å3_per_atom": 14.37, "magnetic_order": "none", "dimensions_of_bonding": 3, "is_polar": false, "nearest_neighbours_Å": {"Nb–C": 2.17, "Zn–Zn": 2.53}, "neighbours": {"Nb": "2 C at 2.17 Å (145° apart), 6 Zn (2 at 2.79, 2 at 3.08 and 2 at 3.10 Å) and 8 Nb (4 at 2.99 and 4 at 3.15 Å)", "Zn1": "6 Zn at 2.53 Å and 6 Nb at 3.08 Å [icosahedron]", "Zn2": "6 Zn (3 at 2.53 and 3 at 2.71 Å) and 6 Nb (3 at 2.79 and 3 at 3.10 Å)", "C": "6 Nb at 2.17 Å [CNb₆ octahedron]"}, "lowest_mixture_of_other_formulas": [{"formula": "NbZn2", "space_group": "P6_3/mmc", "share_of_atoms": 0.643, "formation_energy_eV_per_atom": -0.232, "structure_is_from": "the Materials Project"}, {"formula": "Nb6C5", "space_group": "C2/m", "share_of_atoms": 0.196, "formation_energy_eV_per_atom": -0.699, "structure_is_from": "the Materials Project"}, {"formula": "Nb2C", "space_group": "Pnma", "share_of_atoms": 0.161, "formation_energy_eV_per_atom": -0.591, "structure_is_from": "the Materials Project"}], "energy_above_that_mixture_meV_per_atom": -32}, "notes_on_the_results": {"notes": ["The relaxed crystal is itself among the listed phases, one from Alexandria.", "No lower state came from starting with parallel spins."]}, "run_times": {"relaxation_and_ground_state": ["The learned potential PET-MAD, first guess at the structure, which DFT may not use (28 atoms): 13 s on 4 vCPUs (AMD EPYC).", "r²SCAN single point, 5 runs (28 atoms): from 15 s (5×5×5 k-mesh, spin-polarised, light settings) to 28 s (6×6×6 k-mesh) on 4 vCPUs, summing to 93 s.", "r²SCAN relaxation (28 atoms, 5×5×5 k-mesh, 6 steps): 60 s on 4 vCPUs (Intel Xeon Platinum 8375C).", "r²SCAN single point with band energies (28 atoms, 5×5×5 k-mesh, bands at 29 k-points): 15 s on 16 vCPUs (AMD EPYC).", "Together these used 15 vCPU-minutes."]}}